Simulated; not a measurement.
{"formula": "RhPd2Pt8", "space_group": "C2/m", "property": "relaxed structure and formation energy", "method": {"name": "r²SCAN", "program": "dft", "known_error": "On alloys and other crystals with few anions or none in our tests, it missed measured formation enthalpies by 0.05 eV per atom and volumes by 1.5% on average. Its competing phases and elements may have used any of our builds. Put on one zero, their energies agreed within 0.13 meV per atom in nine of ten, but about one magnetic run in fifty ended in another state."}, "notes": ["A learned potential took the relaxation's first steps, and DFT finished it. No distortion of lower symmetry was looked for, except any that an order of spins or orbitals brings, so the crystal may be unstable against one.", "The values with spin–orbit coupling rest on a further run, with no atom moved and the spins started along c. All the others leave it out.", "The hull is built from a list of measured and predicted phases of these elements, in the same method. Most of those were relaxed by a learned potential and then loosely by DFT, which in a few left the potential's cell as it was.", "In our tests the cohesive energies of 22 transition metals missed by 0.4 eV per atom on average, and a compound carries its elements' errors in proportion.", "The states at the Fermi level are averaged over about 0.1 eV.", "A label such as Pt1 counts that element's sites, in the structure's order.", "The formation energy is relative to fcc Rh, fcc Pd (ferromagnetic in r²SCAN, unlike the real metal; the moments lower that metal by about 10 meV per Pd atom) and fcc Pt.", "Our list of phases has no other structure of this formula, so none was compared.", "The magnetic orders were compared without spin–orbit coupling, which is strong on Rh, and can change which is lowest.", "r²SCAN can give a metal moments that are too large, or that the real one lacks, and can choose the wrong order."], "structure": {"cell": {"a": 14.179, "b": 3.914, "c": 6.209, "beta": 105.14}, "sites": [["Rh", "2a", 0, 0, 0], ["Pd", "4i", 0.2738, 0, 0.3657], ["Pt", "4i", 0.0901, 0, 0.448], ["Pt", "4i", 0.1812, 0, 0.9101], ["Pt", "4i", 0.365, 0, 0.8218], ["Pt", "4i", 0.4544, 0, 0.2723]], "relaxed_in": "r²SCAN", "before_relaxation": {"source": "a calculated one from the Alexandria database", "space_group": "C2/m", "cell": {"a": 14.263, "b": 3.948, "c": 6.256, "beta": 105.28}, "sites": [["Rh", "2a", 0, 0, 0], ["Pd", "4i", 0.2726, 0, 0.3637], ["Pt", "4i", 0.0902, 0, 0.4488], ["Pt", "4i", 0.181, 0, 0.9098], ["Pt", "4i", 0.3652, 0, 0.8211], ["Pt", "4i", 0.4539, 0, 0.273]]}}, "values": {"formation_energy_eV_per_atom": -0.026, "energy_above_hull_meV_per_atom": 7, "cohesive_energy_eV_per_atom": 5.4, "band_gap_eV": 0.0, "states_at_fermi_level_per_eV_per_atom": 1.38, "unenhanced_sommerfeld_coefficient_mJ_per_K2_per_mol_of_atoms": 3.25, "density_g_per_cm3": 18.73, "volume_Å3_per_atom": 15.12, "magnetic_order": "ferromagnetic", "kind_of_order_is_decided_in_this_method": true, "net_moment_μB_per_formula_unit": 4.67, "formation_energy_with_spin_orbit_eV_per_atom": -0.028, "band_gap_with_spin_orbit_eV": 0.0, "states_at_fermi_level_with_spin_orbit_per_eV_per_atom": 1.48, "dimensions_of_bonding": 3, "is_polar": false, "nearest_neighbours_Å": {"Rh–Pt": 2.74, "Pt–Pt": 2.75, "Pd–Pd": 2.77}, "neighbours": {"Rh": "12 Pt (2 at 2.74, 4 at 2.76 and 6 at 2.77 Å) [cuboctahedron]", "Pd": "2 Pd at 2.77 Å and 10 Pt at 2.77 to 2.80 Å [cuboctahedron]", "Pt1": "1 Rh at 2.74 Å, 8 Pt at 2.76 to 2.82 Å and 3 Pd at 2.78 Å [cuboctahedron]", "Pt2": "8 Pt at 2.76 to 2.82 Å, 1 Rh at 2.77 Å and 3 Pd (2 at 2.78 and 1 at 2.79 Å) [cuboctahedron]", "Pt3": "7 Pt at 2.75 to 2.80 Å, 2 Rh at 2.76 Å and 3 Pd (1 at 2.79 and 2 at 2.80 Å) [cuboctahedron]", "Pt4": "9 Pt at 2.75 to 2.80 Å, 1 Pd at 2.77 Å and 2 Rh at 2.77 Å [cuboctahedron]"}, "shortest_distances_of_other_pairs_Å": {"Rh–Rh": 3.91, "Rh–Pd": 3.95}, "lowest_mixture_of_other_formulas": [{"formula": "RhPdPt6", "space_group": "P4/mmm", "share_of_atoms": 0.727, "formation_energy_eV_per_atom": -0.033, "structure_is_from": "Alexandria"}, {"formula": "Pd3Pt5", "space_group": "R-3m", "share_of_atoms": 0.242, "formation_energy_eV_per_atom": -0.036, "structure_is_from": "Alexandria"}, {"formula": "Pt", "share_of_atoms": 0.03}], "energy_above_that_mixture_meV_per_atom": 7}, "run_times": {"relaxation_and_ground_state": ["The learned potential PET-MAD, first guess at the structure, which DFT may not use (11 atoms): 15 s on 4 vCPUs (AMD EPYC).", "r²SCAN single point, 2 runs (11 atoms): 19 s (72 k-points, spin-polarised) and 21 s (315 k-points, light settings) on 4 vCPUs (AMD EPYC).", "r²SCAN single point, 30 runs (spin-polarised): from 15 s (11 atoms, 360 k-points, light settings) to 5.4 min (44 atoms, 96 k-points, light settings) on 16 vCPUs (AMD EPYC), summing to 24 min.", "r²SCAN relaxation, 5 runs (spin-polarised): from 24 s (11 atoms, 225 k-points, 4 steps) to 92 s (22 atoms, 300 k-points, 4 steps) on 16 vCPUs (AMD EPYC), summing to 4.4 min.", "r²SCAN single point, 3 runs (22 atoms, spin-polarised, light settings): from 3.2 min (192 k-points) to 3.8 min (168 k-points) on 16 vCPUs (AMD EPYC), summing to 10 min.", "r²SCAN single point with band energies (11 atoms, 600 k-points, bands at 372 k-points, spin-polarised): 50 s on 16 vCPUs (AMD EPYC).", "r²SCAN single point with density of states (11 atoms, 135 k-points, 1,080-point k-mesh for the density of states, spin-polarised): 17 s on 16 vCPUs (AMD EPYC).", "r²SCAN+SOC single point with density of states (11 atoms, 135 k-points, 1,080-point k-mesh for the density of states): 82 s on 16 vCPUs (AMD EPYC).", "Together these used 11 vCPU-hours."]}}